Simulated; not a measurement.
{"formula": "AgInTeSe", "space_group": "Cc", "property": "band gap under pressure", "method": {"name": "r²SCAN+rVV10, from cells of slightly less and more volume with the shape and atoms relaxed, at 0 K", "program": "dft", "known_error": "In our tests of r²SCAN on nine mostly stiff crystals without moments, the gap's dE/d ln V was on average 1.0 eV from the measured one and its dE/dP 7 meV per GPa, though a soft crystal's error per GPa can be many times that."}, "notes": ["The slopes leave out spin–orbit coupling, which can change them.", "The remaining notes are on the crystal's structure and ground state.", "r²SCAN+rVV10 puts Cu's and Ag's filled d levels too high, so such a compound's gap is typically 0.6 to 1.1 eV too narrow, and can close.", "With spin–orbit coupling a gap in r²SCAN+rVV10 is usually too narrow, so it needn't be nearer the real one than the gap without."], "structure": {"cell": {"a": 8.888, "b": 8.899, "c": 7.527, "beta": 125.23}, "sites": [["Ag", "4a", 0, 0.1396, 0], ["In", "4a", 0.0198, 0.383, 0.4984], ["Te", "4a", 0.135, 0.1214, 0.7482], ["Se", "4a", 0.1362, 0.3796, 0.2495]], "relaxed_in": "r²SCAN+rVV10", "starting_structure": "a calculated one from the Open Quantum Materials Database"}, "values": {"gap_slope_with_pressure_meV_per_GPa": 38.0, "gap_slope_with_log_volume_eV": -1.84, "least_direct_gap_slope_with_log_volume_eV": -1.84, "hydrostatic_bulk_modulus_GPa": 48.6}, "ground_state": {"method": "r²SCAN+rVV10", "program": "dft", "energy_above_hull_meV_per_atom": 7, "band_gap_eV": 0.44, "band_gap_with_spin_orbit_eV": 0.34, "magnetic_order": "none"}, "notes_on_the_results": {"notes": ["With 2% less and more volume (steps of 0.02 in ln V), and the shape and atoms relaxed, the pressure changes by +1.02 and −0.93 GPa, which is a bulk modulus of 48.6 GPa. Each 1% of volume changes a by 0.35%, b by 0.32% and c by 0.33%, and the angles too.", "The r²SCAN+rVV10 gap changes by +38 meV when squeezed and by −35 meV when stretched, so dE/d ln V is −1.84 eV and dE/dP is 38.0 meV per GPa.", "The gap stays direct, so the least direct gap has nearly the same slope."]}, "run_times": {"this_property": ["r²SCAN+rVV10 relaxation in a fixed cell, 9 runs (8 atoms, 180 k-points): from 11 s (1 step) to 37 s (6 steps) on 16 vCPUs (AMD EPYC), summing to 3.7 min.", "r²SCAN+rVV10 single point with band energies, 3 runs (8 atoms, 100 k-points, bands at 58 k-points): 10 to 12 s each on 16 vCPUs (AMD EPYC), summing to 32 s.", "Together these used 67 vCPU-minutes."]}}